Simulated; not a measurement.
{"formula": "BiZn2VO6", "space_group": "P-1", "property": "point defect", "of": {"defect": "Al on Zn's site", "site": ["Zn", "2i", 0.2762, 0.9082, 0.5885]}, "method": {"name": "HSE06 supercell at one k-point, with the atoms held where r²SCAN left them after a search in PBEsol, and corrected for its size", "program": "VASP 6.6.1, with our DFT code for the band gap and the permittivities, and pydefect 0.10.1 for the correction"}, "notes": ["Charges from +1 to −1 were calculated, in a supercell of 80 atoms whose images lie 10.5 Å apart. There, at one mean-value k-point, away from Γ, VASP relaxed eleven defect structures with PBEsol, and then, with r²SCAN, the best at each charge that the defect held. A relaxation stops, often at its first step in the second functional, once it is predicted to gain under 4 meV more in the first or 8 meV in the second, and that gain is counted. One that runs out of steps may have up to 50 meV left. The size correction (after Kumagai and Oba) uses a static permittivity of 12.7 to 18.4 by axis. Of two sites it is on the one that is lowest at a charge of +1, by 0.04 eV in PBEsol. Its other charges were started only there, and on another site its levels may differ.", "Only the nearest neighbours are listed, so longer bonds may be left out.", "In such a compound of Bi and V, HSE06's gap may be too wide as well as too narrow, and the levels' depths err with it."], "caution": "Some of these results are doubtful; see the notes after them.", "structure": {"cell": {"a": 5.725, "b": 6.863, "c": 6.897, "alpha": 80.32, "beta": 79.11, "gamma": 80.56}, "sites": [["Bi", "2i", 0.2157, 0.2963, 0.2147], ["Zn", "2i", 0.2762, 0.9082, 0.5885], ["Zn", "2i", 0.2792, 0.3876, 0.6719], ["V", "2i", 0.2284, 0.8052, 0.1148], ["O", "2i", 0.009, 0.3131, 0.8941], ["O", "2i", 0.135, 0.6605, 0.6209], ["O", "2i", 0.1393, 0.9848, 0.279], ["O", "2i", 0.3373, 0.9058, 0.8823], ["O", "2i", 0.3581, 0.1904, 0.494], ["O", "2i", 0.4448, 0.6222, 0.1944]], "relaxed_in": "r²SCAN", "starting_structure": "a calculated one from the Materials Project"}, "values": {"host_band_gap_eV": 4.05, "stable_charges": [1, 0], "further_charges_may_be_stable": true, "transition_levels": [{"charges": "+1/0", "above_valence_band_eV": 3.01, "below_conduction_band_eV": 1.04}]}, "ground_state": {"method": "r²SCAN", "program": "our DFT code", "energy_above_hull_meV_per_atom": 3, "magnetic_order": "none"}, "notes_on_the_results": {"notes": ["VASP then ran HSE06 on two of the defect's structures and on the perfect cell, with the atoms held. Those are the states that were stable in r²SCAN or might become so, and the hybrid hasn't tested any other charge. The valence-band top is the perfect cell's highest level, moved by r²SCAN's step from its k-point to the true top, and the gap of 4.0 eV is HSE06's by our DFT code. These values leave out spin–orbit coupling, which narrows the ground state's gap by 0.03 eV.", "As the Fermi level rises through the gap, the defect's charge goes from +1 to 0. (+1/0) lies 3.01 eV above the valence-band top and 1.04 eV below the conduction-band bottom. No negative state was found to be stable in the gap (but no starting structure put a second electron into the first one's distortion).", "Counting from the valence-band top, the study from r²SCAN's energies, in the same gap, has (+1/0) at 3.14 eV. That study's energy at a charge of 0 isn't plain r²SCAN's, whose self-interaction tends to spread a carrier. The trapped electron's energy is taken from its orbital, as calculated in the same structure without that carrier.", "At a charge of +1, it has 6 O at 1.85 to 2.12 Å, where Zn had 5 O at 1.96 to 2.36 Å. At a charge of 0, with one unpaired electron and 92% of the atoms' spin on one V, it has 6 O at 1.85 to 2.15 Å, where Zn had 5 O at 1.96 to 2.36 Å.", "At a charge of 0, HSE06 leaves a force of 0.8 eV/Å, net of any in the perfect cell, on an atom, so that state might gain up to some tenths of an eV by relaxing. With self-interaction taken out, the study in r²SCAN traps an electron 0.91 eV from the conduction-band bottom, at a charge of 0. Methods can differ by half an eV or more on such a carrier, even on one structure.", "At a charge of −1 the extra electrons spread widely from each of the search's usual starting structures that settled in PBEsol, whose conduction band lies too low. So four distorted starting structures were relaxed again at a k-point where that band lies 0.10 eV higher. None gave a settled structure with those electrons localised in the gap. A DX centre isn't ruled out.", "The remaining notes are on the crystal's structure and ground state.", "Without spin–orbit coupling, a wide gap in r²SCAN of an oxide of Bi is typically within about 10% of the measured edge of absorption."], "on_the_method": {"known_error": "Twenty donors' levels were 0.13 eV from measured ones on average, but the eight deeper than 0.1 eV were 0.3 off and the worst 1.2."}}, "run_times": {"this_property": ["Our DFT code, r²SCAN single point (20 atoms, 36 k-points): 10 s on 4 vCPUs (Intel Xeon Platinum 8488C).", "Our DFT code, HSE06 single point with band energies (20 atoms, 30 k-points, bands at 5 k-points): 3.4 min on 16 vCPUs (Intel Xeon).", "Our DFT code, r²SCAN single point with band energies (20 atoms, 80 k-points, bands at 4 k-points): 7 s on 16 vCPUs (Intel Xeon).", "Our DFT code, r²SCAN DFPT Γ-point phonons, permittivity and Born charges with their ground state (20 atoms, 36 k-points, further k-points of its own for the field's response): 37 s on 16 vCPUs (AMD EPYC).", "pydefect, finite-size charge corrections, 16 runs: 2 to 4 s each on 4 vCPUs, summing to 46 s.", "Its runs, timed or not, include those on the perfect crystal, and the semilocal search for the defect's structures."]}}